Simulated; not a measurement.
{"formula": "Tl2ReBr6", "space_group": "Fm-3m", "property": "magnetic ground state among collinear orders", "method": {"name": "r²SCAN+rVV10", "program": "dft", "known_error": "On insulators without a U in our tests, it told rightly whether a magnet has a net moment or is an antiferromagnet in 124 of 135, missed measured ordered moments by 0.4 μB on average, and gave an order to 9 of 22 that really have none. Its competing phases and elements may have used any of our builds. Put on one zero, their energies agreed within 0.13 meV per atom in nine of ten, but about one magnetic run in fifty ended in another state."}, "notes": ["The moments are spins alone, and a site's is that within a sphere whose radius is about 0.4 of its atom's shortest bond. That holds only a third to three quarters of a 4d or 5d ion's spin.", "The values with spin–orbit coupling rest on a further run, with no atom moved and the spins started along c. All the others leave it out.", "Without a U, the gap in r²SCAN+rVV10 of a compound with moments on an open d shell can be several times too narrow.", "The magnetic orders were compared without spin–orbit coupling, which is strong on Re, and can change which is lowest."], "caution": "Some of these results are doubtful; see the notes after them.", "structure": {"cell": {"a": 10.238}, "sites": [["Tl", "8c", 0.25, 0.25, 0.25], ["Re", "4a", 0, 0, 0], ["Br", "24e", 0.2447, 0, 0]], "relaxed_in": "r²SCAN+rVV10", "starting_structure": "a calculated one, made by putting other elements into a structure from the Materials Project or the Crystallography Open Database and relaxing it with the learned potential PET-OMat"}, "values": {"magnetic_order": "antiferromagnetic", "kind_of_order_is_decided_in_this_method": true, "net_moment_μB_per_formula_unit": 0.0, "site_moments_μB": {"Re": [1.92, -1.92], "Br": [0.03, -0.03]}, "with_spin_orbit": {"sizes_of_spin_moments_μB": {"Re": 1.88}}, "without_it_on_the_same_k_points": {"sizes_of_spin_moments_μB": {"Re": 1.92}}, "list_of_orders": [{"order": "the ground state's order (spins opposed in 2/3 of the Re–Re pairs at 7.25 Å)", "energy_meV_per_magnetic_atom": -24}, {"order": "spins opposed in half of the Re–Re pairs at 7.25 Å", "energy_meV_per_magnetic_atom": -18.2}, {"order": "parallel spins", "energy_meV_per_magnetic_atom": 0}, {"order": "no moments", "energy_meV_per_magnetic_atom": 1194}]}, "ground_state": {"method": "r²SCAN+rVV10", "program": "dft", "energy_above_hull_meV_per_atom": 0}, "notes_on_the_results": {"notes": ["By their coarse meshes of k-points, the list's energies can be several meV off.", "Spins are opposed in 2/3 of the Re–Re pairs at 7.24 Å and in none at 10.24 Å. The spins form alternating (100) layers, 5.1 Å apart. With its spins parallel, the net moment is 3.00 μB per formula unit, which counts the spin outside the spheres too.", "This is the lowest state found from four collinear starts. The list's distances and energies, per Re, are from rougher runs with fewer k-points, on the structure relaxed from parallel spins. With the two compared states relaxed and with the full k-points, this state lies 24 meV per Re below parallel spins. In the list, the state at +1194 is a metal.", "In its magnetic order, a distortion strains the crystal by up to 0.3%, which is averaged out in the structure that is given."]}}